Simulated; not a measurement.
{"formula": "Mg2Ag2Al", "space_group": "C2/c", "property": "electric field gradients and quadrupole couplings", "method": {"name": "r²SCAN", "program": "our DFT code", "known_error": "In our tests on 74 crystals, 83 quadrupole couplings of various elements lay typically 10% from the measured ones, and within 25% four times in five, though small ones can be far off."}, "notes": ["The gradients are for atoms at rest. Vzz is the tensor's principal value of largest size. A coupling is the size of eQVzz/h, for the isotope's tabulated quadrupole moment Q (Stone, IAEA, INDC(NDS)-0833, 2021)."], "caution": "Some of these results are doubtful; see the notes after them.", "structure": {"cell": {"a": 9.894, "b": 5.141, "c": 7.506, "beta": 109.7}, "sites": [["Mg", "8f", 0.1839, 0.1515, 0.1476], ["Ag", "8f", 0.1049, 0.3335, 0.4602], ["Al", "4e", 0, 0.7697, 0.25]], "relaxed_in": "r²SCAN", "starting_structure": "a calculated one from the Alexandria database"}, "values": {"sites": {"Mg": {"Vzz_1e21_V_per_m2": 0.15, "asymmetry": 0.59, "isotope": "25Mg", "quadrupole_coupling_size_MHz": 0.733, "highest_NQR_line_MHz": 0.208}, "Ag": {"Vzz_1e21_V_per_m2": 4.15, "asymmetry": 0.61}, "Al": {"Vzz_1e21_V_per_m2": -1.23, "asymmetry": 0.83, "Vzz_axis": "at 67° to its shortest bond (to Ag)", "isotope": "27Al", "quadrupole_coupling_size_MHz": 4.37, "highest_NQR_line_MHz": 1.19}}}, "ground_state": {"method": "r²SCAN", "program": "our DFT code", "energy_above_hull_meV_per_atom": 46, "magnetic_order": "none"}, "repeats": [{"of": "a calculation of field gradients", "report": ["Electric field gradients at Al, by VASP in r²SCAN, for the crystal at rest. Vzz is the tensor's principal value of largest size, in 10²¹ V/m², and η its asymmetry. C_Q is the size of eQVzz/h, for ²⁷Al, which has spin 5/2 and Q = +146.6 mb. Every atom is held where it was in our DFT code's calculation of the field gradients.", "Al: Vzz = −1.26 at 67° to its shortest bond (to Ag) and η = 0.89, so ²⁷Al has C_Q = 4.45 MHz and its highest NQR line at 1.20 MHz.", "Vzz at other sites: Mg +0.17, Ag +4.27.", "In our tests in r²SCAN, gradients of over 10²¹ V/m² differed between the two codes by 2.5% in the median, and by 14% or more at one site in ten.", "The number of sites follows from the structure, which the repeat holds, so it isn't checked."]}], "notes_on_the_results": {"notes": ["By Löwdin's projections, Al's p orbital along the axis of Vzz holds 1.16 electrons, and the two across it 1.11 each on average. These counts move charge from anions to cations, so they compare only between sites with like neighbours, and to about 0.03 electron. In our tests an imbalance of under 0.2 electron followed the gradient poorly.", "At Mg and Ag, a coarser mesh of k-points may change the gradient by up to a quarter, or by 0.04 × 10²¹ V/m² where it is small.", "Where the asymmetry is near 1, Vzz's sign and axis say little."]}, "run_times": {"this_property": ["Our DFT code, r²SCAN single point with electric field gradients, 2 runs (10 atoms): 15 s (1,183 k-points) and 31 s (2,673 k-points) on 16 vCPUs (AMD EPYC).", "Our DFT code, r²SCAN single point (10 atoms, 480 k-points): 14 s on 16 vCPUs (AMD EPYC).", "Together these used 16 vCPU-minutes."]}}